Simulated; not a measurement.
{"formula": "MgHf4Rh5", "space_group": "P4/mmm", "property": "plasma frequency and Fermi velocity", "method": {"name": "r²SCAN", "program": "The DFT code and BoltzTraP2 26.3.1", "known_error": "In our tests on 28 metals, its plasma frequencies missed the measured ones by 13% in the median and were mostly too high, most of all in the magnets Fe and FeSn, at 1.7 and 2.6 times the measured."}, "notes": ["BoltzTraP2 interpolated the bands from 304 irreducible k-points. The sums over the Fermi surface are at 300 K, without spin–orbit coupling. The plasma frequency is Drude's, unscreened. All electrons are taken to have one mean free path λ, which isn't calculated. Correlations that make electrons heavier are left out."], "structure": {"cell": {"a": 3.283, "c": 15.622}, "sites": [["Mg", "1a", 0, 0, 0], ["Hf", "2g", 0, 0, 0.1935], ["Hf", "2g", 0, 0, 0.3987], ["Rh", "1d", 0.5, 0.5, 0.5], ["Rh", "2h", 0.5, 0.5, 0.102], ["Rh", "2h", 0.5, 0.5, 0.2986]], "relaxed_in": "r²SCAN", "starting_structure": "a calculated one from the Alexandria database"}, "values": {"plasma_frequency_eV": 4.75, "rms_fermi_velocity_1e5_m_per_s": 5.0, "resistivity_times_mean_free_path_1e-16_ohm_m2": 11.3, "lowest_plasma_frequency_eV": 2.02, "highest_plasma_frequency_eV": 5.64, "resistivity_times_mean_free_path_along_best_axis_1e-16_ohm_m2": 8.1, "resistivity_times_mean_free_path_along_worst_axis_1e-16_ohm_m2": 55.2}, "ground_state": {"method": "r²SCAN", "program": "dft", "energy_above_hull_meV_per_atom": 47, "magnetic_order": "none"}, "notes_on_the_results": {"notes": ["The plasma frequency is 5.64 eV in the ab plane and 2.02 along c, with a root mean square of 4.75. On their own k-mesh, these sums have 0.58 states per eV and atom at the Fermi level.", "The resistivity times λ is 8.10 × 10⁻¹⁶ Ω m² in the ab plane and 55.2 along c, with a harmonic mean of 11.3."]}, "run_times": {"this_property": ["r²SCAN single point with band energies (10 atoms, 288 k-points, bands at 56 k-points): 26 s on 4 vCPUs (Intel Xeon).", "r²SCAN single point with band energies, 4 runs (10 atoms, 288 k-points): from 8 s (bands at 128 k-points) to 18 s (bands at 320 k-points) on 16 vCPUs (AMD EPYC), summing to 50 s.", "BoltzTraP2, band interpolation and Boltzmann transport, 3 runs (10 atoms, 8 bands): from 6 s (56 irreducible k-points) to 8 s (304 irreducible k-points) on 4 vCPUs (AMD EPYC), summing to 20 s.", "Together these used 16 vCPU-minutes."]}}